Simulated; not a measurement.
{"material": "SrSnO₃/Ba₀.₅Pb₀.₅Hf₀.₇₅Sn₀.₂₅O₃ on Ba₀.₅Pb₀.₅Hf₀.₇₅Sn₀.₂₅O₃(001)", "family": "junctions of perovskite oxides", "design": {"substrate": "Ba0.5Pb0.5Hf0.75Sn0.25O3", "face": "001", "first": "SrSnO3", "second": "Ba0.5Pb0.5Hf0.75Sn0.25O3"}, "junction": "SrSnO₃/Ba₀.₅Pb₀.₅Hf₀.₇₅Sn₀.₂₅O₃ on Ba₀.₅Pb₀.₅Hf₀.₇₅Sn₀.₂₅O₃(001)", "structure": "perovskite", "substrate": "Ba₀.₅Pb₀.₅Hf₀.₇₅Sn₀.₂₅O₃", "face": "(001)", "method": {"program": "dft", "version": "0.2.0 for most permittivities and relaxations of superlattices", "settings": "PAW at 520 eV. Each layer is relaxed in r²SCAN as a strained bulk crystal. Its band edges are those of a dielectric-dependent hybrid, which is PBE0 with its share of exact exchange set once to the inverse of the layer's electronic permittivity in r²SCAN. r²SCAN adds the shifts from a finer k-mesh and from spin–orbit coupling. The potentials at the atoms of an r²SCAN superlattice line up the two layers, whose middles are held while the interfaces relax, and the barriers are the mean of its two interfaces'."}, "check_against_measurements": {"summary": "The barrier for holes was compared with five measured junctions (Schafranek et al., 2011; Treske et al., 2015; Baniecki et al., 2017; Kim et al., 2019; Hoffmann et al., 2026), which are too few for a verdict. Two of the five are photoemission values that their authors think 0.3 and 0.4 eV too small, and two more junctions were left out since laboratories disagree. Its mean error was 0.58 eV in a value, more than the measured values' mean size of 0.34 eV, and 0.43 eV in a change between two junctions, which beats predicting no change (0.73 eV) only through one of the five. Two barriers calculated as 1.1 eV were measured as 0.16 and 0.30 eV, and one calculated as −0.54 eV as 0.15 eV. HSE06, which hadn't been chosen beforehand, did better on the same five, with 0.37 eV in a value and 0.16 eV in a change. The barrier for electrons did worse than predicting no change, with a mean error of 1.2 eV on six junctions, whose values were derived from valence offsets and gaps, or from tunnelling fits that their authors call underestimates (Kim et al., 2017 and 2019; Cho et al., 2021). Alloys and the gaps are unchecked.", "properties": {"barrier for holes": {"bar": "missed, with too few cases, an error in a change of 0.43 eV, against a bar of 0.35 and 0.73 for predicting no change, and an error in a value of 0.58 eV, against a bar of 0.17", "least_change_taken_as_resolved": "0.75 eV"}}, "failed": {"barrier for electrons": "an error in a change of 0.83 eV, against a bar of 0.13 and 0.27 for predicting no change"}}, "warnings": "An alloy is one small ordered cell, the interfaces are undoped, and the atoms don't vibrate. Whether a layer could be grown, or would relax its strain, separate or take another structure, is untested. Each bulk layer keeps a centre of inversion, so a ferroelectric is calculated unpolarised. The superlattice's free planes can polarise. In five junctions with a titanate, barring their moves in the plane changed the r²SCAN line-up by up to 0.05 eV. Relaxed in the DFT code's r²SCAN, eleven alloys' lattice constants lay from 0.1% below to 0.8% above the interpolated ones, so an alloy's strains can be out by that much. Two B cations in equal amounts are in rock-salt order, whose gap may be far from a random alloy's. The layers share an AO plane at one interface and a BO₂ plane at the other, and the barriers are the mean of the two. Those planes leave no charge even where the cations' valences differ, so any electron gas is left out.", "definitions": "The barrier for electrons is the second layer's conduction edge less the first's, and that for holes is the first's valence edge less the second's. Of the four methods, the last is the result, and the only one that the check against measurements speaks of. The substrate only sets the lattice in the plane. Strain is positive under tension, against a lattice that in an alloy is interpolated linearly between calculated ones.", "barriers_from_the_first_layer_into_the_second_eV": {"r²SCAN": {"electrons": 2.05, "holes": -0.239}, "HSE06": {"electrons": 2.177, "holes": -0.552}, "dielectric-dependent hybrid": {"electrons": 2.081, "holes": -0.783}, "that hybrid with spin–orbit coupling": {"electrons": 1.392, "holes": -0.788}}, "calculated_alignment": "staggered (type II)", "layers": [{"material": "SrSnO₃", "is_an_ordered_model_of_an_alloy": false, "strains_along_the_cell_vectors_in_the_plane_percent": [2.15, 2.15], "principal_strains_in_the_plane_percent": [2.15, 2.15], "strain_along_the_growth_percent": -1.56, "mean_bonds_A": {"Sn–O": 2.079}, "mean_B_O_B_angles_degrees": {"in the plane": 160.0, "across the plane": 155.2}, "electronic_permittivity_r2scan": 4.07, "share_of_exact_exchange": 0.246, "orbitals_of_the_edges_r2scan": {"valence": {"O 2p": 0.992, "Sr 4p": 0.005}, "conduction": {"O 2s": 0.223, "O 2p": 0.233, "Sn 5s": 0.447, "Sr 4s": 0.007, "Sr 5s": 0.091}}, "gap_eV": {"r²SCAN": 2.346, "HSE06": 3.232, "dielectric-dependent hybrid": 3.913, "that hybrid with spin–orbit coupling": 3.918}, "structure_before_relaxing_A": {"symbols": ["O", "O", "O", "O", "O", "O", "O", "O", "O", "O", "O", "O", "Sn", "Sn", "Sn", "Sn", "Sr", "Sr", "Sr", "Sr"], "cell": [[5.846, 0.0, 0.0], [0.0, 5.846, 0.0], [0.0, 0.0, 7.991387]], "positions": [[1.31535, 1.60765, -0.199773], [4.23835, 1.31535, 0.199773], [1.60765, 4.53065, -0.199773], [4.53065, 4.23835, 0.199773], [0.292316, 0.0, 1.997847], [2.630684, 2.923, 1.997847], [1.31535, 1.60765, 4.195467], [4.23835, 1.31535, 3.79592], [1.60765, 4.53065, 4.195467], [4.53065, 4.23835, 3.79592], [-0.292316, 0.0, 5.99354], [3.215316, 2.923, 5.99354], [0.0, 0.0, 0.0], [2.923, 2.923, 0.0], [0.0, 0.0, 3.995693], [2.923, 2.923, 3.995693], [2.923, 0.0, 1.997847], [0.0, 2.923, 1.997847], [2.923, 0.0, 5.99354], [0.0, 2.923, 5.99354]]}, "structure_after_relaxing_A": {"symbols": ["O", "O", "O", "O", "O", "O", "O", "O", "O", "O", "O", "O", "Sn", "Sn", "Sn", "Sn", "Sr", "Sr", "Sr", "Sr"], "cell": [[5.846, 0.0, 0.0], [0.0, 5.846, 0.0], [0.0, 0.0, 7.967837]], "positions": [[1.310975, 1.609451, 7.669999], [4.233975, 1.313549, 0.297838], [1.612025, 4.532451, 7.669999], [4.535025, 4.236549, 0.297838], [0.428044, 0.092719, 1.991959], [2.494956, 3.015719, 1.991959], [1.310975, 1.609451, 4.281756], [4.233975, 1.313549, 3.686081], [1.612025, 4.532451, 4.281756], [4.535025, 4.236549, 3.686081], [5.417956, -0.092719, 5.975878], [3.351044, 2.830281, 5.975878], [0.0, 0.0, -0.0], [2.923, 2.923, -0.0], [0.0, -0.0, 3.983919], [2.923, 2.923, 3.983919], [2.954903, -0.149135, 1.991959], [-0.031903, 2.773865, 1.991959], [2.891097, 0.149135, 5.975878], [0.031903, 3.072135, 5.975878]]}}, {"material": "Ba₀.₅Pb₀.₅Hf₀.₇₅Sn₀.₂₅O₃", "is_an_ordered_model_of_an_alloy": true, "strains_along_the_cell_vectors_in_the_plane_percent": [0.0, 0.0], "principal_strains_in_the_plane_percent": [0.0, 0.0], "strain_along_the_growth_percent": 0.53, "mean_bonds_A": {"Hf–O": 2.084, "Sn–O": 2.07}, "mean_B_O_B_angles_degrees": {"in the plane": 171.0, "across the plane": 167.3}, "electronic_permittivity_r2scan": 4.89, "share_of_exact_exchange": 0.204, "orbitals_of_the_edges_r2scan": {"valence": {"O 2p": 0.776, "Pb 6s": 0.21, "Pb 6p": 0.007}, "conduction": {"O 2s": 0.168, "O 2p": 0.116, "Hf 6s": 0.012, "Hf 5d": 0.142, "Sn 5s": 0.112, "Ba 5p": 0.012, "Pb 6p": 0.436}}, "gap_eV": {"r²SCAN": 4.157, "HSE06": 4.857, "dielectric-dependent hybrid": 5.211, "that hybrid with spin–orbit coupling": 4.521}, "structure_before_relaxing_A": {"symbols": ["O", "O", "O", "O", "O", "O", "O", "O", "O", "O", "O", "O", "Hf", "Hf", "Hf", "Sn", "Ba", "Pb", "Ba", "Pb"], "cell": [[5.846, 0.0, 0.0], [0.0, 5.846, 0.0], [0.0, 0.0, 8.267]], "positions": [[1.31535, 1.60765, -0.206687], [4.23835, 1.31535, 0.206687], [1.60765, 4.53065, -0.206687], [4.53065, 4.23835, 0.206687], [0.292283, 0.0, 2.06675], [2.630717, 2.923, 2.06675], [1.31535, 1.60765, 4.340187], [4.23835, 1.31535, 3.926813], [1.60765, 4.53065, 4.340187], [4.53065, 4.23835, 3.926813], [-0.292283, 0.0, 6.20025], [3.215283, 2.923, 6.20025], [0.0, 0.0, 0.0], [2.923, 2.923, 0.0], [0.0, 0.0, 4.1335], [2.923, 2.923, 4.1335], [2.923, 0.0, 2.06675], [0.0, 2.923, 2.06675], [2.923, 0.0, 6.20025], [0.0, 2.923, 6.20025]]}, "structure_after_relaxing_A": {"symbols": ["O", "O", "O", "O", "O", "O", "O", "O", "O", "O", "O", "O", "Hf", "Hf", "Hf", "Sn", "Ba", "Pb", "Ba", "Pb"], "cell": [[5.846, 0.0, 0.0], [0.0, 5.846, 0.0], [0.009894, -0.01018, 8.311166]], "positions": [[1.313109, 1.611719, 8.169807], [4.218954, 1.297372, 0.005828], [1.636941, 4.538448, 8.305339], [4.542786, 4.224101, 0.14136], [0.10602, 0.192617, 2.076939], [2.705447, 2.822545, 2.083521], [1.491626, 1.441047, 4.286376], [4.395186, 1.472649, 4.148945], [1.460709, 4.363171, 4.162221], [4.364268, 4.394773, 4.02479], [5.749875, -0.202797, 6.234227], [3.150448, 3.013275, 6.227646], [0.0, -0.0, -0.0], [2.923, 2.923, -0.0], [0.004947, -0.00509, 4.155583], [2.927947, 2.91791, 4.155583], [2.951449, -0.031976, 2.097752], [0.170297, 2.758673, 2.083809], [2.904446, 0.021795, 6.213415], [-0.160402, 3.077147, 6.227357]]}}], "superlattice": {"thicknesses_A": {"Ba₀.₅Pb₀.₅Hf₀.₇₅Sn₀.₂₅O₃": 22.9, "SrSnO₃": 25.9}, "atoms_held": [1, 3, 6, 8, 11, 14, 17, 20, 23, 26, 29, 31, 34, 36, 39, 42, 45, 48, 51, 53, 56, 59, 63, 66, 70, 73, 76, 79, 82, 85, 89, 92, 95, 98, 102, 105, 108, 111, 115, 118], "structure_before_relaxing_A": {"symbols": ["O", "O", "O", "O", "O", "O", "O", "O", "O", "O", "O", "O", "O", "O", "O", "O", "O", "O", "O", "O", "O", "O", "O", "O", "O", "O", "O", "O", "O", "O", "O", "O", "O", "Hf", "Hf", "Hf", "Hf", "Hf", "Hf", "Hf", "Hf", "Sn", "Sn", "Sn", "Ba", "Ba", "Ba", "Pb", "Pb", "Pb", "Ba", "Ba", "Pb", "Pb", "Pb", "O", "O", "O", "O", "O", "O", "O", "O", "O", "O", "O", "O", "O", "O", "O", "O", "O", "O", "O", "O", "O", "O", "O", "O", "O", "O", "O", "O", "O", "O", "O", "O", "O", "O", "O", "O", "O", "O", "O", "Sn", "Sn", "Sn", "Sn", "Sn", "Sn", "Sn", "Sn", "Sn", "Sn", "Sn", "Sn", "Sn", "Sr", "Sr", "Sr", "Sr", "Sr", "Sr", "Sr", "Sr", "Sr", "Sr", "Sr", "Sr", "Sr"], "cell": [[5.846, 0.0, 0.0], [0.0, 5.846, 0.0], [0.027208, -0.027995, 48.751177]], "positions": [[1.330423, 1.593904, 48.609818], [1.313109, 1.611719, 8.169807], [1.323003, 1.601539, 16.480973], [4.228848, 1.287192, 8.316994], [4.238742, 1.277012, 16.62816], [1.654255, 4.520633, 48.74535], [1.636941, 4.538448, 8.305339], [1.646835, 4.528268, 16.616505], [4.55268, 4.213921, 8.452526], [4.562574, 4.203741, 16.763692], [0.10602, 0.192617, 2.076939], [0.115914, 0.182437, 10.388105], [0.125808, 0.172257, 18.699271], [2.705447, 2.822545, 2.083521], [2.715341, 2.812365, 10.394687], [2.725235, 2.802185, 18.705853], [1.491626, 1.441047, 4.286376], [1.50152, 1.430867, 12.597542], [1.511414, 1.420687, 20.908708], [4.395186, 1.472649, 4.148945], [4.40508, 1.462469, 12.460111], [4.414974, 1.452289, 20.771277], [1.460709, 4.363171, 4.162221], [1.470603, 4.352991, 12.473387], [1.480497, 4.342811, 20.784553], [4.364268, 4.394773, 4.02479], [4.374162, 4.384593, 12.335956], [4.384056, 4.374413, 20.647122], [5.749875, 5.643203, 6.234227], [5.759769, 5.633023, 14.545393], [3.150448, 3.013275, 6.227646], [3.160342, 3.003095, 14.538812], [3.170236, 2.992915, 22.849978], [-0.0, 0.0, -0.0], [0.009894, 5.83582, 8.311166], [0.019788, 5.82564, 16.622332], [2.932894, 2.91282, 8.311166], [2.942788, 2.90264, 16.622332], [0.004947, 5.84091, 4.155583], [0.014841, 5.83073, 12.466749], [0.024735, 5.82055, 20.777915], [2.927947, 2.91791, 4.155583], [2.937841, 2.90773, 12.466749], [2.947735, 2.89755, 20.777915], [2.951449, 5.814024, 2.097752], [2.961343, 5.803844, 10.408918], [2.971237, 5.793664, 18.720084], [0.170297, 2.758673, 2.083809], [0.180191, 2.748493, 10.394975], [0.190085, 2.738313, 18.706141], [2.904446, 0.021795, 6.213415], [2.91434, 0.011615, 14.524581], [5.685598, 3.077147, 6.227357], [5.695492, 3.066967, 14.538523], [5.705386, 3.056787, 22.849689], [1.338184, 1.581456, 24.549828], [1.338184, 1.581456, 32.517665], [1.338184, 1.581456, 40.485502], [4.261184, 1.285554, 25.145504], [4.261184, 1.285554, 33.113341], [4.261184, 1.285554, 41.081178], [4.233975, 1.313549, 0.297838], [1.639234, 4.504456, 24.549828], [1.639234, 4.504456, 32.517665], [1.639234, 4.504456, 40.485502], [4.562234, 4.208554, 25.145504], [4.562234, 4.208554, 33.113341], [4.562234, 4.208554, 41.081178], [4.535025, 4.236549, 0.297838], [0.455252, 0.064724, 26.839625], [0.455252, 0.064724, 34.807462], [0.455252, 0.064724, 42.775299], [2.522165, 2.987724, 26.839625], [2.522165, 2.987724, 34.807462], [2.522165, 2.987724, 42.775299], [1.338184, 1.581456, 29.129422], [1.338184, 1.581456, 37.097259], [1.338184, 1.581456, 45.065096], [4.261184, 1.285554, 28.533747], [4.261184, 1.285554, 36.501584], [4.261184, 1.285554, 44.469421], [1.639234, 4.504456, 29.129422], [1.639234, 4.504456, 37.097259], [1.639234, 4.504456, 45.065096], [4.562234, 4.208554, 28.533747], [4.562234, 4.208554, 36.501584], [4.562234, 4.208554, 44.469421], [5.445165, 5.725286, 22.855707], [5.445165, 5.725286, 30.823544], [5.445165, 5.725286, 38.791381], [5.445165, 5.725286, 46.759218], [3.378253, 2.802286, 30.823544], [3.378253, 2.802286, 38.791381], [3.378253, 2.802286, 46.759218], [0.027208, 5.818005, 24.847666], [0.027208, 5.818005, 32.815503], [0.027208, 5.818005, 40.78334], [2.950208, 2.895005, 24.847666], [2.950209, 2.895005, 32.815503], [2.950208, 2.895005, 40.78334], [2.923, 2.923, -0.0], [0.027208, 5.818005, 28.831585], [0.027208, 5.818005, 36.799422], [0.027208, 5.818005, 44.767259], [2.950208, 2.895005, 28.831585], [2.950209, 2.895005, 36.799422], [2.950208, 2.895005, 44.767259], [2.982112, 5.66887, 26.839625], [2.982112, 5.66887, 34.807462], [2.982112, 5.66887, 42.775299], [5.841306, 2.74587, 26.839625], [5.841306, 2.74587, 34.807462], [5.841306, 2.74587, 42.775299], [2.918306, 0.12114, 22.855707], [2.918306, 0.12114, 30.823544], [2.918306, 0.12114, 38.791381], [2.918306, 0.12114, 46.759218], [0.059111, 3.04414, 30.823544], [0.059111, 3.04414, 38.791381], [0.059111, 3.04414, 46.759218]]}, "structure_after_relaxing_A": {"symbols": ["O", "O", "O", "O", "O", "O", "O", "O", "O", "O", "O", "O", "O", "O", "O", "O", "O", "O", "O", "O", "O", "O", "O", "O", "O", "O", "O", "O", "O", "O", "O", "O", "O", "Hf", "Hf", "Hf", "Hf", "Hf", "Hf", "Hf", "Hf", "Sn", "Sn", "Sn", "Ba", "Ba", "Ba", "Pb", "Pb", "Pb", "Ba", "Ba", "Pb", "Pb", "Pb", "O", "O", "O", "O", "O", "O", "O", "O", "O", "O", "O", "O", "O", "O", "O", "O", "O", "O", "O", "O", "O", "O", "O", "O", "O", "O", "O", "O", "O", "O", "O", "O", "O", "O", "O", "O", "O", "O", "O", "Sn", "Sn", "Sn", "Sn", "Sn", "Sn", "Sn", "Sn", "Sn", "Sn", "Sn", "Sn", "Sn", "Sr", "Sr", "Sr", "Sr", "Sr", "Sr", "Sr", "Sr", "Sr", "Sr", "Sr", "Sr", "Sr"], "cell": [[5.846, 0.0, 0.0], [0.0, 5.846, 0.0], [0.027208, -0.027995, 48.751177]], "positions": [[1.438042, 1.508299, 48.530498], [1.313109, 1.611719, 8.169807], [1.448831, 1.486687, 16.455219], [4.228848, 1.287192, 8.316994], [4.362066, 1.382109, 16.711825], [1.606308, 4.450071, 48.551302], [1.636941, 4.538448, 8.305339], [1.623102, 4.48996, 16.582824], [4.55268, 4.213921, 8.452526], [4.526371, 4.251943, 16.731358], [0.188239, -0.135438, 2.093563], [0.115914, 0.182437, 10.388105], [0.16337, 0.079101, 18.71332], [2.633777, 2.92751, 2.083423], [2.715341, 2.812365, 10.394687], [2.957134, 2.877822, 18.712428], [1.505314, 1.415115, 4.305445], [1.50152, 1.430867, 12.597542], [1.56558, 1.399891, 20.989447], [4.354137, 1.434293, 4.082647], [4.40508, 1.462469, 12.460111], [4.478114, 1.505045, 20.594807], [1.439612, 4.345391, 4.261237], [1.470603, 4.352991, 12.473387], [1.560102, 4.407394, 20.960242], [4.397782, 4.342663, 3.995273], [4.374162, 4.384593, 12.335956], [4.387782, 4.397505, 20.643525], [5.715218, 5.635663, 6.230733], [5.759769, 5.633023, 14.545393], [3.165365, 2.999897, 6.222437], [3.160342, 3.003095, 14.538812], [3.316902, 2.792785, 22.827422], [0.004032, 0.056301, 0.010796], [0.009894, 5.83582, 8.311166], [0.033165, 5.817603, 16.635007], [2.932894, 2.91282, 8.311166], [2.882217, 2.910514, 16.619484], [0.011429, 5.905659, 4.160364], [0.014841, 5.83073, 12.466749], [0.04278, 5.773569, 20.779799], [2.903553, 2.918533, 4.150223], [2.937841, 2.90773, 12.466749], [2.944859, 2.906396, 20.797364], [2.930465, 5.851027, 2.083675], [2.961343, 5.803844, 10.408918], [2.929186, 5.804939, 18.722651], [0.007578, 3.204725, 2.132703], [0.180191, 2.748493, 10.394975], [-0.314584, 2.741851, 18.687337], [2.907652, 0.022998, 6.222822], [2.91434, 0.011615, 14.524581], [5.700572, 3.136329, 6.215203], [5.695492, 3.066967, 14.538523], [5.8551, 2.697029, 22.794204], [1.3255, 1.592575, 24.575712], [1.338184, 1.581456, 32.517665], [1.338061, 1.581313, 40.481465], [4.254204, 1.276627, 25.115708], [4.261184, 1.285554, 33.113341], [4.261235, 1.281823, 41.082368], [4.283418, 1.356042, 0.166788], [1.699753, 4.558186, 24.569889], [1.639234, 4.504456, 32.517665], [1.642097, 4.504652, 40.489126], [4.561932, 4.205287, 25.10388], [4.562234, 4.208554, 33.113341], [4.565641, 4.205171, 41.083777], [4.515346, 4.258041, 0.252692], [0.440811, 0.055166, 26.828065], [0.455252, 0.064724, 34.807462], [0.457223, 0.073469, 42.773164], [2.529908, 2.985619, 26.827454], [2.522165, 2.987724, 34.807462], [2.525163, 2.976242, 42.776982], [1.333638, 1.579858, 29.114337], [1.338184, 1.581456, 37.097259], [1.336247, 1.581517, 45.0796], [4.257733, 1.278253, 28.527006], [4.261184, 1.285554, 36.501584], [4.25259, 1.26877, 44.496457], [1.642445, 4.504423, 29.122243], [1.639234, 4.504456, 37.097259], [1.648373, 4.506854, 45.055076], [4.56615, 4.198232, 28.524626], [4.562234, 4.208554, 36.501584], [4.569466, 4.197759, 44.470358], [5.54537, 5.971812, 22.828023], [5.446646, 5.723382, 30.820011], [5.445165, 5.725286, 38.791381], [5.516418, 5.716537, 46.754263], [3.374467, 2.799344, 30.819417], [3.378253, 2.802286, 38.791381], [3.355676, 2.85265, 46.762074], [0.033812, 5.775255, 24.833428], [0.027208, 5.818005, 32.815503], [0.028558, 5.817164, 40.782089], [2.944858, 2.891541, 24.830582], [2.950209, 2.895005, 32.815503], [2.951225, 2.892184, 40.784449], [2.941547, 2.933957, 0.0306], [0.024579, 5.810774, 28.824766], [0.027208, 5.818005, 36.799422], [0.033918, 5.80922, 44.761108], [2.949702, 2.891708, 28.823471], [2.950209, 2.895005, 36.799422], [2.950057, 2.890163, 44.772118], [2.977231, 5.666341, 26.825643], [2.982112, 5.66887, 34.807462], [2.985641, 5.662579, 42.777683], [5.835987, 2.724357, 26.820555], [5.841306, 2.74587, 34.807462], [5.842711, 2.741079, 42.779538], [2.960633, 0.038114, 22.818304], [2.916719, 0.120297, 30.819579], [2.918306, 0.12114, 38.791381], [2.947814, 0.095489, 46.750371], [0.059223, 3.040774, 30.817901], [0.059111, 3.04414, 38.791381], [0.058863, 3.033291, 46.788539]]}}, "run_times": ["r²SCAN relaxation of a strained layer in the DFT code, 4 runs (20 atoms): 23 to 232 s each on 16 vCPUs (AMD EPYC, Intel Xeon).", "r²SCAN bands and permittivity of a strained layer in the DFT code, 2 runs (20 atoms): 73 to 125 s each on 16 vCPUs (AMD EPYC).", "r²SCAN, HSE06, dielectric-dependent hybrid and spin–orbit levels of a strained layer in the DFT code, 2 runs (20 atoms): 104 to 368 s each on 16 vCPUs (AMD EPYC, Intel Xeon).", "r²SCAN relaxation of the superlattice (120 atoms): 556 s on 16 vCPUs (Intel Xeon)."]}